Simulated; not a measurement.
{"formula": "ZnIn2SeS3", "space_group": "P2/m", "property": "Seebeck coefficient against doping and temperature", "of": {"carriers": "holes"}, "method": {"name": "Boltzmann equation at a constant relaxation time, on HSE06's bands with spin–orbit coupling, as our own script fitted them to its levels and r²SCAN's", "program": "The DFT code and BoltzTraP2 26.3.1", "known_error": "In our only tests with gaps over 1 eV in r²SCAN, on three oxides and TiCoSb, whose gaps reach 2.2 eV, it fell short of all 14 measured coefficients, typically by a third. Our checks add no k-points between the lines that a note describes, so a value can occasionally be off by several times what they show, above all where many bands cross near an edge, as in a supercell."}, "notes": ["Each mass is that of one parabolic band with as many holes and the same conductivity or Seebeck coefficient.", "While one sign of carrier conducts, the coefficient depends on how the relaxation time changes with energy, and not on its length. The second set of values has scattering in proportion to the density of states, which in doped crystals missed measurements by more, nearly always falling short, and sometimes had the wrong sign.", "Doping only moves the Fermi level in the static crystal's bands, which is crude at 10²¹ per cm³. Phonon drag and polarons are left out, and whether the crystal can be so doped or so heated isn't calculated.", "The remaining notes are on the crystal's structure and ground state.", "The gap in r²SCAN+rVV10 is typically 20 to 30% too narrow, by our tests."], "caution": "Some of these results are doubtful; see the notes after them.", "structure": {"cell": {"a": 6.767, "b": 3.913, "c": 12.746, "beta": 99.95}, "sites": [["Zn", "2m", 0.235, 0, 0.7049], ["In", "1a", 0, 0, 0], ["In", "1e", 0.5, 0.5, 0], ["In", "2n", 0.2733, 0.5, 0.3124], ["Se", "2n", 0.3521, 0.5, 0.6216], ["S", "2m", 0.1041, 0, 0.3719], ["S", "2m", 0.2969, 0, 0.8918], ["S", "2n", 0.2013, 0.5, 0.1094]], "relaxed_in": "r²SCAN+rVV10", "starting_structure": "a calculated one, made by putting other elements into a structure from the Materials Project or the Crystallography Open Database and relaxing it with the learned potential PET-OMat"}, "values": {"net_doping_per_cm3": [1e+18, 1e+19, 1e+20, 1e+21], "seebeck_coefficient_microvolt_per_K": {"300 K": [489, 292, 117, 57], "600 K": [602, 405, 222, 99], "900 K": [679, 482, 290, 133]}, "seebeck_coefficient_with_scattering_by_density_of_states_microvolt_per_K": {"300 K": [444, 248, 61, 10], "600 K": [525, 327, 136, 25], "900 K": [588, 390, 197, 53]}, "seebeck_coefficient_by_axis_microvolt_per_K": {"best conducting": {"300 K": [488, 291, 112, 47], "600 K": [591, 394, 208, 88], "900 K": [665, 468, 276, 123]}, "second": {"300 K": [483, 288, 118, 103], "600 K": [597, 400, 216, 140], "900 K": [679, 482, 294, 159]}, "third": {"300 K": [571, 385, 275, 42], "600 K": [764, 566, 366, 95], "900 K": [774, 575, 371, 141]}}, "conductivity_over_relaxation_time_1e18_per_ohm_m_s": {"300 K": [0.046, 0.45, 3.8, 20], "600 K": [0.031, 0.31, 2.8, 18], "900 K": [0.023, 0.23, 2.2, 17]}, "conductivity_over_relaxation_time_by_axis_1e18_per_ohm_m_s": {"best conducting": {"300 K": [0.11, 1.1, 9.2, 39], "600 K": [0.074, 0.73, 6.5, 37], "900 K": [0.052, 0.51, 4.8, 33]}, "second": {"300 K": [0.022, 0.22, 1.8, 11], "600 K": [0.015, 0.15, 1.3, 11], "900 K": [0.011, 0.11, 1.0, 9.8]}, "third": {"300 K": [0.0024, 0.024, 0.28, 8.0], "600 K": [0.0056, 0.057, 0.64, 7.5], "900 K": [0.0077, 0.077, 0.8, 7.1]}}, "fermi_level_below_the_valence_band_top_eV": {"300 K": [-0.09, -0.03, 0.06, 0.21], "600 K": [-0.24, -0.12, 0.01, 0.19], "900 K": [-0.43, -0.25, -0.06, 0.17]}, "conductivity_mass_in_electron_masses": {"300 K": [0.62, 0.63, 0.75, 1.4], "600 K": [0.9, 0.91, 1.0, 1.5], "900 K": [1.2, 1.2, 1.3, 1.7]}, "seebeck_mass_in_electron_masses": {"300 K": [0.96, 0.96, 0.94, 1.9], "600 K": [1.2, 1.2, 1.2, 1.8], "900 K": [1.4, 1.4, 1.5, 1.7]}, "highest_power_factor_over_relaxation_time_1e10_W_per_m_K2_s": {"300 K": 6.4, "600 K": 19, "900 K": 30}, "doping_at_that_power_factor_per_cm3": {"300 K": 9e+20, "600 K": 7e+20, "900 K": 8e+20}, "seebeck_coefficient_at_that_power_factor_microvolt_per_K": {"300 K": 60, "600 K": 115, "900 K": 149}, "with_a_coefficient_of_at_least_100_microvolt_per_K": {"highest_power_factor_over_relaxation_time_1e10_W_per_m_K2_s": {"300 K": 5.5}, "doping_at_that_power_factor_per_cm3": {"300 K": 5e+19}, "seebeck_coefficient_at_that_power_factor_microvolt_per_K": {"300 K": 163}}, "gap_of_these_bands_eV": 2.1}, "ground_state": {"method": "r²SCAN+rVV10", "program": "dft", "energy_above_hull_meV_per_atom": 13, "magnetic_order": "none"}, "notes_on_the_results": {"notes": ["The bands are r²SCAN's, corrected by a fit to HSE06's own levels at 38 k-points. Near the edges the fit misses a point that is left out of it by about 4 meV, on average.", "The bands have a gap of 2.10 eV, against a gap of 1.64 eV in r²SCAN with spin–orbit coupling.", "The sums count the calculated bands' states within 1.2 eV of the band edges, with BoltzTraP2's limit on the Fermi function's argument (fd._FD_XMAX) set to 60. For the second set, our script finds the mean squared velocity at each energy in bins of 0.005 meV, on up to eight randomly shifted k-meshes.", "BoltzTraP2 interpolated the bands from 1,681 k-points that symmetry leaves distinct, and misses further points near the edges by about 1 meV. The crystal's lattice planes lie up to 12.6 Å apart, so each k-point near a band edge was put on a line of 16 across the zone, at right angles to those planes. As a check, the sums were repeated with lines of half as many, and with a Fourier series that is smoother from one line to the next, each time with other random shifts. That changes the given tables of Seebeck coefficients and conductivities by 3% or less, with a coefficient's size taken as at least 86 μV/K and at most 500.", "The values without an axis are for grains of all orientations side by side. In so low a symmetry the axes are the conductivity's principal ones, which are found anew at each doping and temperature. It can conduct under 5% as well along the third as it does at best, so the coefficient there is of little use.", "The highest power factor is sought among the dopings of 10¹⁷ to 10²¹ per cm³ that give the coefficient the carriers' own sign, and leave the Fermi level within 0.5 eV of the gap. At 300 K its coefficient is under 100 μV/K in size, so the carriers' own conduction of heat would leave a poor thermoelectric."]}, "run_times": {"this_property": ["r²SCAN single point (14 atoms, 30 k-points): 9 s on 4 vCPUs (Intel Xeon 6975P-C).", "r²SCAN single point (14 atoms, 120 k-points): 3 s on one H100 GPU.", "r²SCAN single point with band energies, 2 runs (14 atoms, 30 k-points): 8 s (bands at 21 k-points) and 21 s (bands at 87 k-points) on 4 vCPUs (AMD EPYC).", "r²SCAN+SOC single point with band energies, 6 runs (14 atoms, 30 k-points): from 18 s (bands at 8 k-points) to 64 s (bands at 62 k-points) on 16 vCPUs, summing to 3.9 min.", "Gaussian-process model of a hybrid's correction to the bands, 3 runs: 1 to 2 s each on 4 vCPUs (AMD EPYC), summing to 4 s.", "HSE06+SOC single point with band energies, 3 runs (14 atoms, 18 k-points, light settings): from 1.9 min (bands at 12 k-points) to 2.6 min (bands at 9 k-points) on 32 vCPUs (Intel Xeon), summing to 6.5 min.", "r²SCAN+SOC single point with band energies, 15 runs (14 atoms, 30 k-points, bands at 100 k-points): 33 s to 2.0 min each on 16 vCPUs, summing to 21 min.", "BoltzTraP2, band interpolation and Boltzmann transport, 3 runs (14 atoms, 11 bands): from 15 s (845 irreducible k-points) to 38 s (1,681 irreducible k-points) on 4 vCPUs (AMD EPYC), summing to 85 s.", "Together these used 10 vCPU-hours and 3 s of an H100."]}}